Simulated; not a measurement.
{"material": "NaNb₀.₅Sb₀.₅O₃/LaGaO₃ on LaGaO₃(001)", "family": "junctions of perovskite oxides", "design": {"substrate": "LaGaO3", "face": "001", "first": "NaNb0.5Sb0.5O3", "second": "LaGaO3"}, "junction": "NaNb₀.₅Sb₀.₅O₃/LaGaO₃ on LaGaO₃(001)", "structure": "perovskite", "substrate": "LaGaO₃", "face": "(001)", "method": {"program": "dft", "version": "0.2.0 for most permittivities and relaxations of superlattices", "settings": "PAW at 520 eV. Each layer is relaxed in r²SCAN as a strained bulk crystal. Its band edges are those of a dielectric-dependent hybrid, which is PBE0 with its share of exact exchange set once to the inverse of the layer's electronic permittivity in r²SCAN. r²SCAN adds the shifts from a finer k-mesh and from spin–orbit coupling. The potentials at the atoms of an r²SCAN superlattice line up the two layers, whose middles are held while the interfaces relax, and the barriers are the mean of its two interfaces'."}, "check_against_measurements": {"summary": "The barrier for holes was compared with five measured junctions (Schafranek et al., 2011; Treske et al., 2015; Baniecki et al., 2017; Kim et al., 2019; Hoffmann et al., 2026), which are too few for a verdict. Two of the five are photoemission values that their authors think 0.3 and 0.4 eV too small, and two more junctions were left out since laboratories disagree. Its mean error was 0.58 eV in a value, more than the measured values' mean size of 0.34 eV, and 0.43 eV in a change between two junctions, which beats predicting no change (0.73 eV) only through one of the five. Two barriers calculated as 1.1 eV were measured as 0.16 and 0.30 eV, and one calculated as −0.54 eV as 0.15 eV. HSE06, which hadn't been chosen beforehand, did better on the same five, with 0.37 eV in a value and 0.16 eV in a change. The barrier for electrons did worse than predicting no change, with a mean error of 1.2 eV on six junctions, whose values were derived from valence offsets and gaps, or from tunnelling fits that their authors call underestimates (Kim et al., 2017 and 2019; Cho et al., 2021). Alloys and the gaps are unchecked.", "properties": {"barrier for holes": {"bar": "missed, with too few cases, an error in a change of 0.43 eV, against a bar of 0.35 and 0.73 for predicting no change, and an error in a value of 0.58 eV, against a bar of 0.17", "least_change_taken_as_resolved": "0.75 eV"}}, "failed": {"barrier for electrons": "an error in a change of 0.83 eV, against a bar of 0.13 and 0.27 for predicting no change"}}, "warnings": "An alloy is one small ordered cell, the interfaces are undoped, and the atoms don't vibrate. Whether a layer could be grown, or would relax its strain, separate or take another structure, is untested. Each bulk layer keeps a centre of inversion, so a ferroelectric is calculated unpolarised. The superlattice's free planes can polarise. In five junctions with a titanate, barring their moves in the plane changed the r²SCAN line-up by up to 0.05 eV. Relaxed in the DFT code's r²SCAN, eleven alloys' lattice constants lay from 0.1% below to 0.8% above the interpolated ones, so an alloy's strains can be out by that much. Two B cations in equal amounts are in rock-salt order, whose gap may be far from a random alloy's. The layers share an AO plane at one interface and a BO₂ plane at the other, and the barriers are the mean of the two. Those planes leave no charge even where the cations' valences differ, so any electron gas is left out.", "definitions": "The barrier for electrons is the second layer's conduction edge less the first's, and that for holes is the first's valence edge less the second's. Of the four methods, the last is the result, and the only one that the check against measurements speaks of. The substrate only sets the lattice in the plane. Strain is positive under tension, against a lattice that in an alloy is interpolated linearly between calculated ones.", "barriers_from_the_first_layer_into_the_second_eV": {"r²SCAN": {"electrons": 1.479, "holes": -0.266}, "HSE06": {"electrons": 1.517, "holes": -0.283}, "dielectric-dependent hybrid": {"electrons": 1.425, "holes": -0.364}, "that hybrid with spin–orbit coupling": {"electrons": 1.426, "holes": -0.367}}, "calculated_alignment": "staggered (type II)", "layers": [{"material": "NaNb₀.₅Sb₀.₅O₃", "is_an_ordered_model_of_an_alloy": true, "strains_along_the_cell_vectors_in_the_plane_percent": [0.92, 0.92], "principal_strains_in_the_plane_percent": [0.92, 0.92], "strain_along_the_growth_percent": -0.03, "mean_bonds_A": {"Nb–O": 1.984, "Sb–O": 1.979}, "mean_B_O_B_angles_degrees": {"in the plane": 157.5, "across the plane": 156.1}, "electronic_permittivity_r2scan": 4.36, "share_of_exact_exchange": 0.229, "orbitals_of_the_edges_r2scan": {"valence": {"O 2p": 0.997}, "conduction": {"O 2s": 0.137, "O 2p": 0.158, "Nb 5s": 0.005, "Nb 4d": 0.448, "Sb 5s": 0.251}}, "gap_eV": {"r²SCAN": 3.189, "HSE06": 4.201, "dielectric-dependent hybrid": 4.761, "that hybrid with spin–orbit coupling": 4.763}, "structure_before_relaxing_A": {"symbols": ["O", "O", "O", "O", "O", "O", "O", "O", "O", "O", "O", "O", "Nb", "Sb", "Sb", "Nb", "Na", "Na", "Na", "Na"], "cell": [[5.509, 0.0, 0.0], [0.0, 5.509, 0.0], [0.0, 0.0, 7.677883]], "positions": [[1.239525, 1.514975, -0.191952], [3.994025, 1.239525, 0.191952], [1.514975, 4.269475, -0.191952], [4.269475, 3.994025, 0.191952], [0.275443, 0.0, 1.919471], [2.479057, 2.7545, 1.919471], [1.239525, 1.514975, 4.030893], [3.994025, 1.239525, 3.64699], [1.514975, 4.269475, 4.030893], [4.269475, 3.994025, 3.64699], [-0.275443, 0.0, 5.758412], [3.029943, 2.7545, 5.758412], [0.0, 0.0, 0.0], [2.7545, 2.7545, 0.0], [0.0, 0.0, 3.838942], [2.7545, 2.7545, 3.838942], [2.7545, 0.0, 1.919471], [0.0, 2.7545, 1.919471], [2.7545, 0.0, 5.758412], [0.0, 2.7545, 5.758412]]}, "structure_after_relaxing_A": {"symbols": ["O", "O", "O", "O", "O", "O", "O", "O", "O", "O", "O", "O", "Nb", "Sb", "Sb", "Nb", "Na", "Na", "Na", "Na"], "cell": [[5.509, 0.0, 0.0], [0.0, 5.509, 0.0], [-0.001705, 0.0, 7.717432]], "positions": [[1.191676, 1.560758, 7.428725], [3.943014, 1.194409, 0.283827], [1.564281, 4.314591, 7.433605], [4.315619, 3.948242, 0.288707], [0.400958, 0.072455, 1.932658], [2.352689, 2.826955, 1.926058], [1.187662, 1.560091, 4.142542], [3.947028, 1.193742, 3.570009], [1.560267, 4.315258, 4.147423], [4.319633, 3.948909, 3.574889], [5.106337, -0.072455, 5.784774], [3.154606, 2.682045, 5.791373], [0.0, -0.0, -0.0], [2.7545, 2.7545, -0.0], [-0.000853, -0.0, 3.858716], [2.753647, 2.7545, 3.858716], [2.781972, -0.134704, 1.927427], [-0.028324, 2.619796, 1.931289], [2.725323, 0.134704, 5.790005], [0.026619, 2.889204, 5.786142]]}}, {"material": "LaGaO₃", "is_an_ordered_model_of_an_alloy": false, "strains_along_the_cell_vectors_in_the_plane_percent": [0.0, 0.0], "principal_strains_in_the_plane_percent": [0.0, 0.0], "strain_along_the_growth_percent": -0.03, "mean_bonds_A": {"Ga–O": 1.98}, "mean_B_O_B_angles_degrees": {"in the plane": 159.9, "across the plane": 157.8}, "electronic_permittivity_r2scan": 4.63, "share_of_exact_exchange": 0.216, "orbitals_of_the_edges_r2scan": {"valence": {"O 2p": 0.931, "La 5p": 0.015, "La 5d": 0.041, "La 4f": 0.008}, "conduction": {"O 2s": 0.252, "O 2p": 0.09, "Ga 4s": 0.513, "La 5s": 0.013, "La 6s": 0.073, "La 5d": 0.049, "La 4f": 0.009}}, "gap_eV": {"r²SCAN": 4.402, "HSE06": 5.435, "dielectric-dependent hybrid": 5.822, "that hybrid with spin–orbit coupling": 5.822}, "structure_before_relaxing_A": {"symbols": ["O", "O", "O", "O", "O", "O", "O", "O", "O", "O", "O", "O", "Ga", "Ga", "Ga", "Ga", "La", "La", "La", "La"], "cell": [[5.509, 0.0, 0.0], [0.0, 5.509, 0.0], [0.0, 0.0, 7.79]], "positions": [[1.239525, 1.514975, -0.194773], [3.994025, 1.239525, 0.194773], [1.514975, 4.269475, -0.194773], [4.269475, 3.994025, 0.194773], [0.275418, 0.0, 1.9475], [2.479082, 2.7545, 1.9475], [1.239525, 1.514975, 4.089773], [3.994025, 1.239525, 3.700227], [1.514975, 4.269475, 4.089773], [4.269475, 3.994025, 3.700227], [-0.275418, 0.0, 5.8425], [3.029918, 2.7545, 5.8425], [0.0, 0.0, 0.0], [2.7545, 2.7545, 0.0], [0.0, 0.0, 3.895], [2.7545, 2.7545, 3.895], [2.7545, 0.0, 1.9475], [0.0, 2.7545, 1.9475], [2.7545, 0.0, 5.8425], [0.0, 2.7545, 5.8425]]}, "structure_after_relaxing_A": {"symbols": ["O", "O", "O", "O", "O", "O", "O", "O", "O", "O", "O", "O", "Ga", "Ga", "Ga", "Ga", "La", "La", "La", "La"], "cell": [[5.509, 0.0, 0.0], [0.0, 5.509, 0.0], [0.0, 0.0, 7.788001]], "positions": [[1.243878, 1.513764, 7.500747], [3.998378, 1.240736, 0.287254], [1.510622, 4.268264, 7.500747], [4.265122, 3.995236, 0.287254], [0.379071, 0.049131, 1.947], [2.375429, 2.803631, 1.947], [1.243878, 1.513764, 4.181254], [3.998378, 1.240736, 3.606747], [1.510622, 4.268264, 4.181254], [4.265122, 3.995236, 3.606747], [5.129929, -0.049131, 5.841001], [3.133571, 2.705369, 5.841001], [0.0, 0.0, 0.0], [2.7545, 2.7545, 0.0], [0.0, 0.0, 3.894], [2.7545, 2.7545, 3.894], [2.785178, -0.117727, 1.947], [-0.030678, 2.636773, 1.947], [2.723822, 0.117727, 5.841001], [0.030678, 2.872227, 5.841001]]}}], "superlattice": {"thicknesses_A": {"LaGaO₃": 21.4, "NaNb₀.₅Sb₀.₅O₃": 25.1}, "atoms_held": [1, 3, 6, 8, 11, 14, 17, 20, 23, 26, 29, 31, 34, 36, 39, 42, 45, 48, 51, 53, 56, 59, 63, 66, 70, 73, 76, 79, 82, 85, 89, 92, 95, 98, 102, 105, 108, 111, 115, 118], "structure_before_relaxing_A": {"symbols": ["O", "O", "O", "O", "O", "O", "O", "O", "O", "O", "O", "O", "O", "O", "O", "O", "O", "O", "O", "O", "O", "O", "O", "O", "O", "O", "O", "O", "O", "O", "O", "O", "O", "Ga", "Ga", "Ga", "Ga", "Ga", "Ga", "Ga", "Ga", "Ga", "Ga", "Ga", "La", "La", "La", "La", "La", "La", "La", "La", "La", "La", "La", "O", "O", "O", "O", "O", "O", "O", "O", "O", "O", "O", "O", "O", "O", "O", "O", "O", "O", "O", "O", "O", "O", "O", "O", "O", "O", "O", "O", "O", "O", "O", "O", "O", "O", "O", "O", "O", "O", "O", "Nb", "Nb", "Nb", "Sb", "Sb", "Sb", "Sb", "Sb", "Sb", "Sb", "Nb", "Nb", "Nb", "Na", "Na", "Na", "Na", "Na", "Na", "Na", "Na", "Na", "Na", "Na", "Na", "Na"], "cell": [[5.509, 0.0, 0.0], [0.0, 5.509, 0.0], [-0.005541, 0.0, 46.498657]], "positions": [[1.238337, 1.513764, 46.211403], [1.243878, 1.513764, 7.500747], [1.243878, 1.513764, 15.288748], [3.998378, 1.240736, 8.075255], [3.998378, 1.240736, 15.863256], [1.505081, 4.268264, 46.211403], [1.510622, 4.268264, 7.500747], [1.510622, 4.268264, 15.288748], [4.265122, 3.995236, 8.075255], [4.265122, 3.995236, 15.863256], [0.379071, 0.049131, 1.947], [0.379071, 0.049131, 9.735001], [0.379071, 0.049131, 17.523002], [2.375429, 2.803631, 1.947], [2.375429, 2.803631, 9.735001], [2.375429, 2.803631, 17.523002], [1.243878, 1.513764, 4.181254], [1.243878, 1.513764, 11.969255], [1.243878, 1.513764, 19.757256], [3.998378, 1.240736, 3.606747], [3.998378, 1.240736, 11.394748], [3.998378, 1.240736, 19.182749], [1.510622, 4.268264, 4.181254], [1.510622, 4.268264, 11.969255], [1.510622, 4.268264, 19.757256], [4.265122, 3.995236, 3.606747], [4.265122, 3.995236, 11.394748], [4.265122, 3.995236, 19.182749], [5.129929, 5.459869, 5.841001], [5.129929, 5.459869, 13.629002], [3.133571, 2.705369, 5.841001], [3.133571, 2.705369, 13.629002], [3.133571, 2.705369, 21.417003], [0.0, 0.0, 0.0], [0.0, 0.0, 7.788001], [0.0, 0.0, 15.576002], [2.7545, 2.7545, 7.788001], [2.7545, 2.7545, 15.576002], [0.0, 0.0, 3.894], [0.0, 0.0, 11.682001], [0.0, 0.0, 19.470002], [2.7545, 2.7545, 3.894], [2.7545, 2.7545, 11.682001], [2.7545, 2.7545, 19.470002], [2.785178, 5.391273, 1.947], [2.785178, 5.391273, 9.735001], [2.785178, 5.391273, 17.523002], [5.478322, 2.636773, 1.947], [5.478322, 2.636773, 9.735001], [5.478322, 2.636773, 17.523002], [2.723822, 0.117727, 5.841001], [2.723822, 0.117727, 13.629002], [0.030678, 2.872227, 5.841001], [0.030678, 2.872227, 13.629002], [0.030678, 2.872227, 21.417003], [1.192955, 1.560758, 23.057654], [1.19125, 1.560758, 30.775086], [1.189545, 1.560758, 38.492518], [3.942588, 1.194409, 23.630188], [3.940883, 1.194409, 31.34762], [3.939178, 1.194409, 39.065052], [3.943014, 1.194409, 0.283827], [1.56556, 4.314591, 23.062534], [1.563855, 4.314591, 30.779966], [1.56215, 4.314591, 38.497398], [4.315193, 3.948242, 23.635068], [4.313488, 3.948242, 31.3525], [4.311783, 3.948242, 39.069932], [4.315619, 3.948242, 0.288707], [0.400532, 0.072455, 25.279019], [0.398827, 0.072455, 32.996451], [0.397122, 0.072455, 40.713883], [2.352263, 2.826955, 25.272419], [2.350558, 2.826955, 32.989851], [2.348853, 2.826955, 40.707283], [1.187236, 1.560091, 27.488903], [1.185531, 1.560091, 35.206335], [1.183826, 1.560091, 42.923767], [3.946602, 1.193742, 26.91637], [3.944897, 1.193742, 34.633802], [3.943192, 1.193742, 42.351234], [1.559841, 4.315258, 27.493784], [1.558136, 4.315258, 35.211216], [1.556431, 4.315258, 42.928648], [4.319207, 3.948909, 26.92125], [4.317502, 3.948909, 34.638682], [4.315797, 3.948909, 42.356114], [5.107616, 5.436545, 21.413703], [5.105911, 5.436545, 29.131135], [5.104206, 5.436545, 36.848567], [5.102501, 5.436545, 44.565999], [3.15418, 2.682045, 29.137734], [3.152475, 2.682045, 36.855166], [3.15077, 2.682045, 44.572598], [-0.000426, 0.0, 23.346361], [-0.002131, 0.0, 31.063793], [-0.003836, 0.0, 38.781225], [2.754074, 2.7545, 23.346361], [2.752369, 2.7545, 31.063793], [2.750664, 2.7545, 38.781225], [2.7545, 2.7545, 0.0], [-0.001279, 0.0, 27.205077], [-0.002984, 0.0, 34.922509], [-0.004689, 0.0, 42.639941], [2.753221, 2.7545, 27.205077], [2.751516, 2.7545, 34.922509], [2.749811, 2.7545, 42.639941], [2.781546, 5.374296, 25.273788], [2.779841, 5.374296, 32.99122], [2.778136, 5.374296, 40.708652], [5.48025, 2.619796, 25.27765], [5.478545, 2.619796, 32.995082], [5.47684, 2.619796, 40.712514], [2.726602, 0.134704, 21.418934], [2.724897, 0.134704, 29.136366], [2.723192, 0.134704, 36.853798], [2.721487, 0.134704, 44.57123], [0.026193, 2.889204, 29.132503], [0.024488, 2.889204, 36.849935], [0.022783, 2.889204, 44.567367]]}, "structure_after_relaxing_A": {"symbols": ["O", "O", "O", "O", "O", "O", "O", "O", "O", "O", "O", "O", "O", "O", "O", "O", "O", "O", "O", "O", "O", "O", "O", "O", "O", "O", "O", "O", "O", "O", "O", "O", "O", "Ga", "Ga", "Ga", "Ga", "Ga", "Ga", "Ga", "Ga", "Ga", "Ga", "Ga", "La", "La", "La", "La", "La", "La", "La", "La", "La", "La", "La", "O", "O", "O", "O", "O", "O", "O", "O", "O", "O", "O", "O", "O", "O", "O", "O", "O", "O", "O", "O", "O", "O", "O", "O", "O", "O", "O", "O", "O", "O", "O", "O", "O", "O", "O", "O", "O", "O", "O", "Nb", "Nb", "Nb", "Sb", "Sb", "Sb", "Sb", "Sb", "Sb", "Sb", "Nb", "Nb", "Nb", "Na", "Na", "Na", "Na", "Na", "Na", "Na", "Na", "Na", "Na", "Na", "Na", "Na"], "cell": [[5.509, 0.0, 0.0], [0.0, 5.509, 0.0], [-0.005541, 0.0, 46.498657]], "positions": [[1.147519, 1.659347, 46.315036], [1.243878, 1.513764, 7.500747], [1.230656, 1.52515, 15.29076], [3.998378, 1.240736, 8.075255], [3.985041, 1.230202, 15.859832], [1.632876, 4.407306, 46.323243], [1.510622, 4.268264, 7.500747], [1.509896, 4.27075, 15.27376], [4.265122, 3.995236, 8.075255], [4.265688, 3.994065, 15.839368], [0.341864, 0.066929, 1.935073], [0.379071, 0.049131, 9.735001], [0.368902, 0.012184, 17.498648], [2.403418, 2.801293, 1.939694], [2.375429, 2.803631, 9.735001], [2.400207, 2.814467, 17.501354], [1.291498, 1.48491, 4.173321], [1.243878, 1.513764, 11.969255], [1.263223, 1.475879, 19.646836], [4.036077, 1.30314, 3.641805], [3.998378, 1.240736, 11.394748], [4.088263, 1.324509, 19.163237], [1.470208, 4.231776, 4.170231], [1.510622, 4.268264, 11.969255], [1.426495, 4.17749, 19.708502], [4.211427, 4.050033, 3.633882], [4.265122, 3.995236, 11.394748], [4.232777, 4.017503, 19.217891], [5.137556, 5.469001, 5.841469], [5.129929, 5.459869, 13.629002], [3.131633, 2.719201, 5.857703], [3.133571, 2.705369, 13.629002], [3.11847, 2.613043, 21.453672], [0.017645, 0.027667, -0.114977], [-0.0, 0.0, 7.788001], [-0.005521, -0.000401, 15.569557], [2.7545, 2.7545, 7.788001], [2.758372, 2.760722, 15.570312], [-0.00824, 0.00722, 3.886581], [-0.0, 0.0, 11.682001], [0.013915, -0.003494, 19.437841], [2.765602, 2.769348, 3.934259], [2.7545, 2.7545, 11.682001], [2.740903, 2.735897, 19.442916], [2.75473, 5.439518, 1.979811], [2.785178, 5.391273, 9.735001], [2.784235, 5.412545, 17.566273], [5.478287, 2.650888, 1.981306], [5.478322, 2.636773, 9.735001], [5.494142, 2.658693, 17.482359], [2.729404, 0.104045, 5.848227], [2.723822, 0.117727, 13.629002], [0.030602, 2.86056, 5.849498], [0.030678, 2.872227, 13.629002], [0.02817, 2.82692, 21.173379], [1.136833, 1.588981, 23.102206], [1.19125, 1.560758, 30.775086], [1.189583, 1.556278, 38.485058], [3.916426, 1.15555, 23.693301], [3.940883, 1.194409, 31.34762], [3.937446, 1.196991, 39.062878], [3.979027, 1.28556, 0.368386], [1.534998, 4.275656, 22.998937], [1.563855, 4.314591, 30.779966], [1.557752, 4.311568, 38.492088], [4.355836, 3.868206, 23.593427], [4.313488, 3.948242, 31.3525], [4.304488, 3.948148, 39.068927], [4.263613, 4.013064, 0.382076], [0.409028, 0.034075, 25.294305], [0.398827, 0.072455, 32.996451], [0.38705, 0.071511, 40.721787], [2.351457, 2.860445, 25.275764], [2.350558, 2.826955, 32.989851], [2.326977, 2.822349, 40.689446], [1.193891, 1.55627, 27.482655], [1.185531, 1.560091, 35.206335], [1.189838, 1.560171, 42.923649], [3.95282, 1.196219, 26.915411], [3.944897, 1.193742, 34.633802], [3.942704, 1.203014, 42.327637], [1.56434, 4.307718, 27.516553], [1.558136, 4.315258, 35.211216], [1.556974, 4.307529, 42.917303], [4.317857, 3.946097, 26.93228], [4.317502, 3.948909, 34.638682], [4.301653, 3.953752, 42.326341], [5.143555, 5.502426, 21.461161], [5.102278, 5.438861, 29.129898], [5.104206, 5.436545, 36.848567], [5.053167, 5.398889, 44.562106], [3.160941, 2.672786, 29.140181], [3.152475, 2.682045, 36.855166], [3.181933, 2.672703, 44.541642], [-0.041879, -0.01543, 23.348392], [-0.002131, 0.0, 31.063793], [-0.003816, -0.001641, 38.797601], [2.742341, 2.730766, 23.363794], [2.752369, 2.7545, 31.063793], [2.746857, 2.753027, 38.773821], [2.747197, 2.793081, -0.087328], [0.003333, -0.007314, 27.211132], [-0.002984, 0.0, 34.922509], [-0.014348, 0.001372, 42.674316], [2.759002, 2.750871, 27.221423], [2.751516, 2.7545, 34.922509], [2.746861, 2.756542, 42.598499], [2.763233, 5.359527, 25.334489], [2.779841, 5.374296, 32.99122], [2.774174, 5.377342, 40.710866], [5.48636, 2.603282, 25.31713], [5.478545, 2.619796, 32.995082], [5.467494, 2.612584, 40.715093], [2.726603, 0.083812, 21.151097], [2.727949, 0.133021, 29.154084], [2.723192, 0.134704, 36.853798], [2.722648, 0.13755, 44.534504], [0.0314, 2.88764, 29.143772], [0.024488, 2.889204, 36.849935], [0.021158, 2.914992, 44.541444]]}}, "run_times": ["r²SCAN relaxation of a strained layer in the DFT code, 2 runs (20 atoms): 43 to 80 s each on 16 vCPUs (Intel Xeon).", "r²SCAN bands and permittivity of a strained layer in the DFT code (20 atoms): 161 s on 16 vCPUs (Intel Xeon).", "r²SCAN, HSE06, dielectric-dependent hybrid and spin–orbit levels of a strained layer in the DFT code, 2 runs (20 atoms): 123 to 212 s each on 16 vCPUs (AMD EPYC, Intel Xeon).", "r²SCAN relaxation of a strained layer in the DFT code, 2 runs (20 atoms): 37 s each on 16 vCPUs (AMD EPYC).", "r²SCAN bands and permittivity of a strained layer in the DFT code (20 atoms): 237 s on 16 vCPUs (AMD EPYC).", "r²SCAN relaxation of the superlattice (120 atoms): 325 s on 16 vCPUs (Intel Xeon)."]}